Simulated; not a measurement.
{"formula": "Dy5Tl3", "space_group": "P6_3/mcm", "property": "plasma frequency and Fermi velocity", "method": {"name": "r²SCAN", "program": "Our DFT code and BoltzTraP2 26.3.1", "known_error": "In our tests on 28 metals, its plasma frequencies missed the measured ones by 13% in the median and were mostly too high, most of all in the magnets Fe and FeSn, at 1.7 and 2.6 times the measured."}, "notes": ["BoltzTraP2 interpolated the bands from 297 irreducible k-points. The sums over the Fermi surface are at 300 K, without spin–orbit coupling. The plasma frequency is Drude's, unscreened. All electrons are taken to have one mean free path λ, which isn't calculated. Correlations that make electrons heavier are left out.", "The remaining notes are on the crystal's structure and ground state.", "Dy is calculated as trivalent, with its 4f electrons held in the core, so their moment and levels are left out. Its PAW file is pslibrary's, regenerated with an added f projector that was set by agreement with VASP.", "The ground state's values with spin–orbit coupling are our DFT code's without it, plus the changes that VASP finds in r²SCAN, since our DFT code can't add it with our PAW files that hold 4f electrons in the core."], "structure": {"cell": {"a": 8.959, "c": 6.639}, "sites": [["Dy", "4d", "1/3", "2/3", 0], ["Dy", "6g", 0.2367, 0, 0.25], ["Tl", "6g", 0.5976, 0, 0.25]], "relaxed_in": "r²SCAN", "starting_structure": "a calculated one from the Materials Project"}, "values": {"plasma_frequency_eV": 1.77, "rms_fermi_velocity_1e5_m_per_s": 1.81, "resistivity_times_mean_free_path_1e-16_ohm_m2": 32.4, "lowest_plasma_frequency_eV": 1.62, "highest_plasma_frequency_eV": 2.04, "resistivity_times_mean_free_path_along_best_axis_1e-16_ohm_m2": 24.0, "resistivity_times_mean_free_path_along_worst_axis_1e-16_ohm_m2": 39.3}, "ground_state": {"method": "r²SCAN", "program": "our DFT code", "energy_above_hull_meV_per_atom": 15, "magnetic_order_without_4f_moments": "none"}, "notes_on_the_results": {"notes": ["The plasma frequency is 1.62 eV in the ab plane and 2.04 along c, with a root mean square of 1.77. On their own k-mesh, these sums have 1.05 states per eV and atom at the Fermi level.", "The resistivity times λ is 39.3 × 10⁻¹⁶ Ω m² in the ab plane and 24.0 along c, with a harmonic mean of 32.4.", "The remaining notes are on the crystal's structure and ground state.", "Its lanthanide's own metal may have a lower magnetic order or stacking than we have counted, which could raise the energy above the hull slightly.", "In r²SCAN the crystal came out without moments, but a metal with much Dy can have a lower state with weak 5d moments, as the element has. Its formation energy, and any height above the hull, would then be slightly too high."]}, "run_times": {"this_property": ["Our DFT code, r²SCAN single point with band energies, 7 runs (16 atoms, 150 k-points): from 15 s (bands at 24 k-points) to 39 s (bands at 320 k-points) on 16 vCPUs (AMD EPYC), summing to 3.3 min.", "BoltzTraP2, band interpolation and Boltzmann transport, 4 runs (16 atoms): from 2 s (10 bands, 24 irreducible k-points) to 4 s (11 bands, 297 irreducible k-points) on 4 vCPUs (Intel Xeon), summing to 11 s.", "Together these used 54 vCPU-minutes."]}}